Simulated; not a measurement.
{"formula": "Ca3Ni4Ga4", "space_group": "I-43m", "property": "electric field gradients and quadrupole couplings", "method": {"name": "r²SCAN", "program": "our DFT code", "known_error": "In our tests on 74 crystals, 83 quadrupole couplings of various elements lay typically 10% from the measured ones, and within 25% four times in five, though small ones can be far off."}, "notes": ["The gradients are for atoms at rest. Vzz is the tensor's principal value of largest size. A coupling is the size of eQVzz/h, for the isotope's tabulated quadrupole moment Q (Stone, IAEA, INDC(NDS)-0833, 2021).", "The gradient at Ni is less sure than the known error says. In our repeats of gradients over 0.3 × 10²¹ V/m² that passed our other checks, our DFT code's and VASP's sizes differed by over a quarter at 17 of 48 sites of Ni and 12 of 44 of Ir, against 4% of all others."], "caution": "Some of these results are doubtful; see the notes after them.", "structure": {"cell": {"a": 7.326}, "sites": [["Ca", "6b", 0, 0.5, 0.5], ["Ni", "8c", 0.1226, 0.1226, 0.1226], ["Ga", "8c", 0.3053, 0.3053, 0.3053]], "relaxed_in": "r²SCAN", "starting_structure": "a calculated one from the Materials Project"}, "values": {"sites": {"Ca": {"Vzz_1e21_V_per_m2": -5.63, "asymmetry": 0.0, "isotope": "43Ca", "quadrupole_coupling_size_MHz": 5.56, "highest_NQR_line_MHz": 1.19}, "Ni": {"Vzz_1e21_V_per_m2": -0.63, "asymmetry": 0.0, "isotope": "61Ni", "quadrupole_coupling_size_MHz": 2.47, "highest_NQR_line_MHz": 1.24}, "Ga": {"Vzz_1e21_V_per_m2": -9.7, "asymmetry": 0.0, "Vzz_axis": "along ⟨111⟩ (towards a neighbouring Ni)", "isotope": "69Ga", "quadrupole_coupling_size_MHz": 40.1, "highest_NQR_line_MHz": 20.0}}}, "ground_state": {"method": "r²SCAN", "program": "our DFT code", "energy_above_hull_meV_per_atom": 0, "magnetic_order": "none"}, "notes_on_the_results": {"notes": ["By Löwdin's projections, Ga's p orbital along the axis of Vzz holds 0.92 electrons, and the two across it 0.82 each on average. These counts move charge from anions to cations, so they compare only between sites with like neighbours, and to about 0.03 electron. So small an imbalance says little about the gradient.", "At Ca and Ni, a coarser mesh of k-points may change the gradient by up to a quarter, or by 0.04 × 10²¹ V/m² where it is small."]}, "run_times": {"this_property": ["Our DFT code, r²SCAN single point with electric field gradients, 2 runs (11 atoms): 11 s (8×8×8 k-mesh) and 16 s (10×10×10 k-mesh) on 4 vCPUs (AMD EPYC).", "Our DFT code, r²SCAN single point (11 atoms, 8×8×8 k-mesh): 17 s on 4 vCPUs (AMD EPYC).", "Together these used 2.9 vCPU-minutes."]}}